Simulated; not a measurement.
{"material": "rock-salt MgO with 4 Be for Mg in 16 formula units, with its cations in a quasi-random order, as a (001) film clamped to the lattice of NbN", "wanted": "its permittivity, soft modes and gap, as a capacitor's dielectric", "series": ["rock-salt MgO with n times 1 Be for Mg, with its cations in a quasi-random order, as a (001) film clamped to the lattice of NbN: the share changes", "rock-salt MgO with 4 Be for Mg in 16 formula units, with its cations in a quasi-random order, as a (001) film clamped to the lattice of an electrode: the electrode changes", "rock-salt MgO with 4 Be for Mg in 16 formula units, with its cations in a quasi-random order, as a (hkl) film clamped to the lattice of NbN: the film's plane changes"], "method": "Plane-wave PAW DFT in VASP 6.6.1 (a patched build, r10), at 0 K and without spin, in a neutral periodic cell, Mg₁₂Be₄O₁₆. It has a cutoff of 600 eV, mostly the GW potentials, a correction for Pulay stress, and 16 k-points, moved a quarter of a step off Γ. Its cations' order is the one in that cell whose pair correlations are nearest to a random alloy's. The learned potential PET-MAD searched for distortions from 33 shaken starts, and PBEsol relaxed its lowest 3 minima and went on from the lowest. As each Be can leave its site in many ways, the stress-free cell at first had three searches, of which a later one replaced the first only if PBEsol put it 3 meV per formula unit lower. As the cell repeats, its added Be atoms form endless rows of sites under 4 Å apart. Each functional relaxed the atoms and the lattice itself, and went on downhill wherever a vibration at Γ was unstable, alone or with a strain, whose stiffness was taken from the learned potential. So only distortions with this cell's period were tried. PBEsol then relaxed the cell again from the lowest minimum of at least eight more searches, each four times as long as the first and from another seed. The other functionals relaxed PBEsol's lowest too, and each kept its own lowest. Lower forms may remain. The film is a bulk cell with no surfaces, which can stretch and shear out of its plane. Its strain is counted from the stress-free cell's lattice in the same functional, with the shear that its dopants' order gives it, and is positive in tension. The electrode gives only its lattice, which is relaxed in that functional without spin. The misfit is between the two crystals' lattices, each averaged to its ideal phase's symmetry. Force constants are by central differences: along all 93 directions in PBEsol, and along the soft and polar ones (12 in r²SCAN+rVV10 and 11 in the LDA) in the others, with PBEsol's between the rest. Optical permittivities and Born charges are by perturbation theory, which VASP doesn't have for meta-GGAs. So each permittivity that is labelled r²SCAN+rVV10 has that functional's structure and forces, but PBEsol's optical part and Born charges on that structure. For fields of 1 MV/cm, the atoms are relaxed at fixed strain under the field's forces on their zero-field Born charges, with the symmetry that the field leaves. Gaps are on a finer mesh through Γ. A hybrid's is for the r²SCAN+rVV10 structure, as PBEsol's gap there plus the hybrid's change from it on a coarse mesh. The dielectric-dependent hybrid is PBE0 with its share of exact exchange set to 1 over PBEsol's mean optical permittivity there.", "definitions": "Permittivities are relative and at fixed strain, for one domain with classical ions at 0 K, and have no part from moving walls, hopping defects or carriers. a, b and c are the conventional axes of the ideal rock-salt structure, as this cell deforms them. Where it shears them, values along a, b and c are along the three perpendicular directions that lie nearest to them. A mean is a third of the trace. A numerical range is for every force constant being 0.1 eV/Å² stiffer or softer, and a permittivity is given as over a value where a direction that carries a dipole is too flat to resolve. The permittivity between two fields is the change in electric displacement over the change in field, each applied to the relaxed cell. An axis's soft mode is the lowest transverse vibration that gives at least a tenth of the ions' permittivity along it, or else the one that gives most. Where several give about a tenth, a slight change in the forces can change which that is. Even with no strain, a film's plane can split equal vibrations, and so their share. A negative frequency is an imaginary one. A polar distortion is one that allows a polarisation which the ions on their ideal sites wouldn't, and may be only a dopant's off-centring. Shifts are from the nearest ideal sites, less the anions' mean shift. Their polarisation has no part from the electrons, and includes that of the atoms that move around a dopant or vacancy, which isn't ferroelectricity. Space groups hold within 0.012 Å, and coordinations are Hoppe's effective ones. A cell's framework is the bonds of the cations on Mg's sites, up to 1.3 times each one's mean length. The cell counts as its phase while it keeps most of the ideal framework's bonds, gains few others, and keeps roughly its shape, so it may be tilted, distorted, or rebuilt around a dopant.", "known_errors": ["Against measurements, where the first method is judged by marks that were set beforehand. In these checks alone, a cell with any polar distortion counts as having a 1/ε of 0, since none of the measured crystals is ferroelectric.", "1/ε of rock-salt oxides at room temperature, in r²SCAN+rVV10, PBEsol and the LDA: 4 values are off by a mean 20%, 32% and 29%, or with signs −18%, −32% and −27% (mark 20%). That passes.", "1/ε between undoped oxides or their axes, in r²SCAN+rVV10, PBEsol and the LDA: 20 changes are off by 23%, 24% and 26% of their mean size (mark 50%); the sign is right in 20, 20 and 20 of 20 (mark 80%). That passes. Scored again afterwards, with each polar cell's own permittivity: 20 changes are off by 24%, 26% and 26% of their mean size; the sign is right in 20, 19 and 20 of 20.", "1/ε with doping or alloying, in rutile, perovskites and MgO, where Al in rutile has only a sign, in r²SCAN+rVV10, PBEsol and the LDA: 7 changes are off by 132%, 122% and 136% of their mean size (mark 50%); the sign is right in 8, 5 and 7 of 10 (mark 80%). That misses. Scored again afterwards, with each polar cell's own permittivity: 7 changes are off by 62%, 72% and 63% of their mean size; the sign is right in 8, 6 and 7 of 10.", "Anatase's soft mode under strain, with no measurement on strained rutile, in r²SCAN+rVV10, PBEsol and the LDA: 3 changes are off by 113%, 121% and 62% of their mean size (mark 50%); the sign is right in 3, 3 and 3 of 3 (mark 100%). That misses.", "The permittivity in a field has no check against measurements for such oxides.", "Undoped oxides' soft modes at room temperature, in r²SCAN+rVV10, PBEsol and the LDA: 11 values are off by a mean 17%, 27% and 15%, or with signs −14%, −27% and −9% (mark 15%). That misses.", "Lattice constants from rutile to RuO₂, IrO₂ and SnO₂, in r²SCAN+rVV10, PBEsol and the LDA: 6 changes are off by 10%, 17% and 16% of their mean size (mark 20%); the sign is right in 6, 6 and 6 of 6 (mark 100%). That passes.", "Undoped oxides' lattice constants at room temperature, in r²SCAN+rVV10, PBEsol and the LDA: 12 values are off by a mean 0.2%, 0.3% and 1.2%, or with signs −0.2%, −0.3% and −1.2% (mark 0.5%). That passes.", "Undoped oxides' optical permittivity, which for the first method is PBEsol's on its structure, in r²SCAN+rVV10, PBEsol and the LDA: 7 values are off by a mean 15%, 16% and 15%, or with signs 15%, 16% and 15% (mark 10%). That misses.", "Undoped oxides' gaps, mostly optical ones, in HSE06, the dielectric-dependent hybrid, r²SCAN+rVV10, PBEsol and the LDA: 18 values are off by a mean 8%, 6%, 29%, 42% and 40%, or with signs −2.6%, 3.0%, −29%, −42% and −40% (mark 10%); 11 changes are off by 38%, 20%, 38%, 48% and 43% of their mean size (mark 50%); the sign is right in 10, 11, 10, 9 and 10 of 11 (mark 80%). That passes.", "Measured films of about Mg₁₃Be₃O₁₆ have a permittivity of 18 (Lee and others), nearly twice MgO's, which this method misses: r²SCAN+rVV10 gives about 9.6, against MgO's 9.5.", "A finer k-mesh moved a soft mode's force constant by up to 0.1 eV/Å² in rutile, anatase and SrTiO₃, which is about 3% of a permittivity of 100, and 30% of one of 1,000. Equivalent axes can differ by as much. Four cases were repeated whole on finer meshes, which moved their gaps by under 1%.", "In the first 63 repeats in Quantum ESPRESSO, with other potentials, PBEsol's 1/ε differed by a median 3%. Soft crystals differed more: KTaO₃'s permittivity was about 330 here and 2,500 there, and BaO's 109 and 75.", "A doped cell is one arrangement, and not an average over them. So the arrangement, and the cell's shape, can decide the sign of a change, and of a trend with the share.", "The learned potential slightly favours polar forms. Of the first 135 cells that were searched again from another seed, two ended lower, by 1 and 4 meV per formula unit. "], "doubts": ["Some of these results are doubtful; see the notes after them."], "static_permittivity_normal_to_the_film": {"r²SCAN+rVV10": 7.88, "PBEsol": 8.39, "LDA": 7.87}, "static_permittivity_along_a_b_c": {"r²SCAN+rVV10": [21.3, 8.5, 7.88], "PBEsol": [19.1, 9.45, 8.38], "LDA": [19.5, 8.96, 7.87]}, "mean_static_permittivity": {"r²SCAN+rVV10": 12.5, "PBEsol": 12.3, "LDA": 12.1}, "optical_permittivity_along_a_b_c": {"PBEsol on the r²SCAN+rVV10 structure": [3.19, 3.12, 3.12], "PBEsol": [3.2, 3.15, 3.14], "LDA": [3.15, 3.1, 3.09]}, "normal to the film": {"static_permittivity's_numerical_range": {"r²SCAN+rVV10": [7.83, 7.95], "PBEsol": [8.32, 8.46], "LDA": [7.81, 7.93]}, "permittivity_between_fields_of_±1_MV_per_cm": {"r²SCAN+rVV10": 7.9, "PBEsol": 8.41, "LDA": 7.88}, "polarisation_gained_in_each_field_uC_per_cm2": {"r²SCAN+rVV10": [0.61, 0.61], "PBEsol": [0.66, 0.65], "LDA": [0.61, 0.61]}, "energy_stored_in_each_field_J_per_cm3": {"r²SCAN+rVV10": [0.31, 0.3], "PBEsol": [0.33, 0.33], "LDA": [0.31, 0.3]}}, "soft_mode_along_a_b_c_per_cm": {"r²SCAN+rVV10": [137, 195, 195], "PBEsol": [140, 190, 360], "LDA": [94, 195, 603]}, "its_share_of_the_ions'_permittivity": {"r²SCAN+rVV10": [0.39, 0.08, 0.05], "PBEsol": [0.35, 0.09, 0.06], "LDA": [0.1, 0.08, 0.05]}, "the_cell's_lowest_and_highest_optical_vibration_per_cm": {"PBEsol": [90, 896]}, "gap_eV": {"r²SCAN+rVV10": 4.75, "PBEsol": 3.89, "LDA": 4.13, "HSE06": 5.73, "dielectric-dependent hybrid": 7.15}, "dielectric-dependent_hybrid's_share_of_exact_exchange": 0.318, "space_group": {"r²SCAN+rVV10": "P1, whose arrangement is itself polar", "PBEsol": "P1, whose arrangement is itself polar", "LDA": "P1, whose arrangement is itself polar"}, "a_b_c_A": {"r²SCAN+rVV10": [4.399, 4.391, 3.904], "PBEsol": [4.375, 4.369, 3.954], "LDA": [4.35, 4.348, 3.891]}, "angles_deg": {"r²SCAN+rVV10": [91.7, 90.3, 88.5], "PBEsol": [91.5, 90.3, 88.6], "LDA": [91.5, 90.3, 88.7]}, "volume_per_formula_unit_A3": {"r²SCAN+rVV10": 18.83, "PBEsol": 18.88, "LDA": 18.39}, "mean_polar_shift_of_Mg_along_a_b_c_A": {"r²SCAN+rVV10": [0.044, 0.054, -0.059], "PBEsol": [0.032, 0.05, -0.058], "LDA": [0.035, 0.051, -0.058]}, "polarisation_of_the_ions'_shifts_by_formal_charges_uC_per_cm2": {"r²SCAN+rVV10": 5.9, "PBEsol": 4.5, "LDA": 4.8}, "as_a_film": {"normal_along_a_b_c": [0.0, 0.01, 1.0], "electrode's_a_A": {"r²SCAN+rVV10": [4.405], "PBEsol": [4.381], "LDA": [4.358]}, "strain_of_a_that_sets_the_plane_percent": {"r²SCAN+rVV10": [5.99], "PBEsol": [4.94], "LDA": [5.7]}, "mean_stress_in_the_plane_GPa": {"r²SCAN+rVV10": 0.3, "PBEsol": -0.6, "LDA": 0.6}, "energy_over_the_stress-free_cell_meV_per_formula_unit": {"r²SCAN+rVV10": 64.4, "PBEsol": 46.0, "LDA": 54.9}}, "what_explains_them_in_r²SCAN+rVV10": {"by_element": {"Be": {"mean_bond_A": 1.673, "shortest_bond_A": 1.559, "coordination": 3.7, "largest_shift_A": 0.91, "mean_PBEsol_born_charge_along_a_b_c_e": [1.76, 1.81, 1.87]}, "Mg": {"mean_bond_A": 2.034, "shortest_bond_A": 1.898, "coordination": 4.9, "largest_shift_A": 0.58, "mean_PBEsol_born_charge_along_a_b_c_e": [2.01, 1.91, 1.91]}, "O": {"largest_shift_A": 0.94, "mean_PBEsol_born_charge_along_a_b_c_e": [-1.94, -1.89, -1.9]}}, "framework's_bonds": {"ideal": 96, "lost": 14, "new": 0}, "valence_edge": {"over_the_mean_potential_at_the_oxygen_cores_eV": 121.56, "elements'_shares": {"O": 0.98}}, "conduction_edge": {"over_the_mean_potential_at_the_oxygen_cores_eV": 126.31, "elements'_shares": {"O": 0.54, "Mg": 0.39, "Be": 0.07}}}, "changes": {"from": "rock-salt MgO with 4 Be for Mg in 16 formula units, with its cations in a quasi-random order, as a (001) film at 0% biaxial strain", "1000 over the static permittivity normal to the film": {"r²SCAN+rVV10": 26.0, "PBEsol": 24.5, "LDA": 27.1, "methods_agree_on_the_sign": "yes"}, "1000 over the mean static permittivity": {"r²SCAN+rVV10": -24.4, "PBEsol": -16.6, "LDA": -19.5, "methods_agree_on_the_sign": "yes"}, "the permittivity between fields of ±1 MV/cm normal to the film": {"r²SCAN+rVV10": -2.01, "PBEsol": -2.19, "LDA": -2.1, "methods_agree_on_the_sign": "yes"}, "the gap, in eV": {"r²SCAN+rVV10": -0.76, "PBEsol": -0.61, "LDA": -0.72, "HSE06": -0.76, "dielectric-dependent hybrid": -0.75, "methods_agree_on_the_sign": "yes"}}, "r²SCAN+rVV10_structure": {"cell_A": [[4.483, 4.382, 3.794], [4.427, 4.51, -4.012], [-4.37, 4.397, -3.908]], "fractional_positions": {"Be": "0.2888 0.0733 0.7652; 0.9728 0.9036 0.9934; 0.9604 0.7886 0.6361; 0.8349 0.3462 0.8010", "Mg": "0.9617 0.2238 0.2075; 0.2369 0.2903 0.0142; 0.9737 0.4995 0.4648; 0.4921 0.2832 0.7703; 0.2915 0.5049 0.3164; 0.2992 0.7767 0.5460; 0.5183 0.0150 0.5105; 0.7457 0.9918 0.2205; 0.7782 0.2303 0.5029; 0.4910 0.7848 0.2529; 0.4303 0.5806 0.9991; 0.7472 0.7134 0.9758", "O": "0.9702 0.9868 0.4507; 0.0174 0.2400 0.7124; 0.9116 0.4520 0.9385; 0.4714 0.0443 0.9868; 0.2865 0.0133 0.3060; 0.5458 0.4843 0.5618; 0.9607 0.7228 0.1975; 0.2332 0.5519 0.7696; 0.2943 0.2639 0.5482; 0.4866 0.2799 0.2461; 0.8186 0.9314 0.7514; 0.4303 0.8301 0.7743; 0.2414 0.7697 0.0854; 0.7367 0.4930 0.2392; 0.8085 0.1588 0.9822; 0.7641 0.7717 0.4735"}}, "notes_on_the_results": {"doubts": ["From some starts the learned potential relaxed the rock-salt cell into another structure, which it put about 49 meV per formula unit lower, so that cell is probably only metastable.", "The rock-salt cell is far from the ideal phase, since no element of its cations has a mean coordination of over 4.9.", "Since the film keeps the shear of its dopants' order, lengths in its plane differ by up to 1.5% in r²SCAN+rVV10 from those of an unsheared film on that electrode, whose permittivity could differ by tens of percent."]}, "run_times": ["a search with the learned potential PET-MAD, 20 runs (8 to 32 atoms): 32 to 352 s each on 16 vCPUs (AMD EPYC).", "a search with the learned potential PET-MAD, 9 runs (32 atoms): 151 to 281 s each on 32 vCPUs (AMD EPYC, Intel Xeon).", "PBEsol relaxation in VASP, 28 runs (32 atoms): 66 to 261 s each on 32 vCPUs (AMD EPYC, Intel Xeon).", "PBEsol forces on displaced atoms in VASP, 42 runs (32 atoms): 258 to 779 s each on 32 vCPUs (AMD EPYC, Intel Xeon).", "r²SCAN+rVV10 relaxation in VASP, 3 runs (32 atoms): 486 to 574 s each on 32 vCPUs (AMD EPYC).", "PBEsol permittivity and Born charges by perturbation theory in VASP, 6 runs (32 atoms): 184 to 377 s each on 32 vCPUs (AMD EPYC, Intel Xeon).", "r²SCAN+rVV10 forces on displaced atoms in VASP, 21 runs (32 atoms): 222 to 706 s each on 32 vCPUs (AMD EPYC, Intel Xeon).", "r²SCAN+rVV10 relaxation under constant forces in VASP, 6 runs (32 atoms): 285 to 565 s each on 32 vCPUs (AMD EPYC, Intel Xeon).", "PBEsol relaxation under constant forces in VASP, 6 runs (32 atoms): 90 to 648 s each on 32 vCPUs (AMD EPYC).", "LDA relaxation in VASP, 3 runs (32 atoms): 96 to 114 s each on 32 vCPUs (AMD EPYC, Intel Xeon).", "LDA forces on displaced atoms in VASP, 9 runs (32 atoms): 100 to 380 s each on 32 vCPUs (AMD EPYC, Intel Xeon).", "LDA permittivity and Born charges by perturbation theory in VASP, 3 runs (32 atoms): 254 to 331 s each on 32 vCPUs (AMD EPYC).", "LDA relaxation under constant forces in VASP, 6 runs (32 atoms): 83 to 122 s each on 32 vCPUs (AMD EPYC, Intel Xeon).", "PBEsol relaxation in VASP (8 atoms): 451 s on 16 vCPUs (AMD EPYC).", "r²SCAN+rVV10 relaxation in VASP (8 atoms): 963 s on 16 vCPUs (Intel Xeon).", "LDA relaxation in VASP (8 atoms): 536 s on 16 vCPUs (AMD EPYC).", "r²SCAN+rVV10 levels on a fine mesh in VASP (32 atoms): 266 s on 32 vCPUs (Intel Xeon).", "PBEsol levels on a fine mesh in VASP, 3 runs (32 atoms): 108 to 128 s each on 32 vCPUs (AMD EPYC).", "LDA levels on a fine mesh in VASP (32 atoms): 70 s on 32 vCPUs (Intel Xeon).", "HSE06 single point in VASP, 2 runs (32 atoms): 487 to 606 s each on 32 vCPUs (AMD EPYC).", "dielectric-dependent hybrid single point in VASP (32 atoms): 474 s on 32 vCPUs (AMD EPYC).", "a relaxation with the learned potential PET-MAD (32 atoms): 48 s on 8 vCPUs (Intel Xeon)."]}